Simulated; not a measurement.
{"formula": "AgIn3P2Te2", "space_group": "P-4m2", "property": "Seebeck coefficient against doping and temperature", "of": {"carriers": "holes"}, "method": {"name": "Boltzmann equation at a constant relaxation time, on r²SCAN's bands with spin–orbit coupling and without rVV10", "program": "The DFT code and BoltzTraP2 26.3.1", "known_error": "In our tests on 18 doped crystals with gaps under 1 eV in r²SCAN, it missed 76 measured coefficients by 24 μV/K in the median, and nine in ten by under 100. Our checks add no k-points between the lines that a note describes, so a value can occasionally be off by several times what they show, above all where many bands cross near an edge, as in a supercell."}, "notes": ["The undoped values hang on the gap, and the coefficient above all on the assumption that electrons and holes have the same relaxation time. At 300 K they hold only for a perfect crystal, since a real one's defects can outnumber so few carriers.", "Each mass is that of one parabolic band with as many holes and the same conductivity or Seebeck coefficient. Those are of the holes alone, and count the undoped crystal's own among them.", "While one sign of carrier conducts, the coefficient depends on how the relaxation time changes with energy, and not on its length. The second set of values has scattering in proportion to the density of states, which in doped crystals missed measurements by more, nearly always falling short, and sometimes had the wrong sign.", "The highest power factor is sought among the dopings of 10¹⁷ to 10²¹ per cm³ that give the coefficient the carriers' own sign, and leave the Fermi level within 0.5 eV of the gap.", "Doping only moves the Fermi level in the static crystal's bands, which is crude at 10²¹ per cm³. Phonon drag and polarons are left out, and whether the crystal can be so doped or so heated isn't calculated.", "The remaining notes are on the crystal's structure and ground state.", "The ground state's two gaps alone don't show whether spin–orbit coupling has inverted the bands.", "r²SCAN+rVV10 puts Cu's and Ag's filled d levels too high, so such a compound's gap is typically 0.6 to 1.1 eV too narrow, and can close.", "With spin–orbit coupling a gap in r²SCAN+rVV10 is usually too narrow, unless the bands are inverted, so it needn't be nearer the real one than the gap without."], "caution": "Some of these results are doubtful; see the notes after them.", "structure": {"cell": {"a": 4.301, "c": 12.629}, "sites": [["Ag", "1a", 0, 0, 0], ["In", "1d", 0, 0, 0.5], ["In", "2f", 0.5, 0.5, 0.2755], ["P", "2g", 0, 0.5, 0.3877], ["Te", "2g", 0, 0.5, 0.8642]], "relaxed_in": "r²SCAN+rVV10", "starting_structure": "a calculated one, made by putting other elements into a structure from the Materials Project or the Crystallography Open Database and relaxing it with the learned potential PET-OMat"}, "values": {"net_doping_per_cm3": [1e+18, 1e+19, 1e+20, 1e+21], "seebeck_coefficient_microvolt_per_K": {"300 K": [392, 242, 180, 80], "600 K": [-35, 410, 282, 114], "900 K": [-96, 115, 314, 136]}, "seebeck_coefficient_with_scattering_by_density_of_states_microvolt_per_K": {"300 K": [231, 72, 5, 87], "600 K": [-227, -164, 71, 105], "900 K": [-124, -176, -94, 114]}, "seebeck_coefficient_by_axis_microvolt_per_K": {"a": {"300 K": [390, 243, 191, 83], "600 K": [20, 428, 290, 116], "900 K": [-58, 177, 322, 136]}, "c": {"300 K": [405, 234, 102, -34], "600 K": [-227, 235, 174, 42], "900 K": [-203, -179, 182, 103]}}, "conductivity_over_relaxation_time_1e18_per_ohm_m_s": {"300 K": [0.071, 0.58, 4.1, 34], "600 K": [0.19, 0.42, 3.7, 33], "900 K": [1.0, 0.8, 3.5, 31]}, "conductivity_over_relaxation_time_by_axis_1e18_per_ohm_m_s": {"a": {"300 K": [0.093, 0.76, 5.4, 50], "600 K": [0.22, 0.57, 5.2, 48], "900 K": [1.1, 0.99, 4.9, 46]}, "c": {"300 K": [0.026, 0.24, 1.5, 2.3], "600 K": [0.13, 0.12, 0.78, 2.4], "900 K": [0.79, 0.42, 0.53, 2.4]}}, "undoped_seebeck_coefficient_microvolt_per_K": {"300 K": -311, "600 K": -163, "900 K": -111}, "undoped_seebeck_coefficient_with_scattering_by_density_of_states_microvolt_per_K": {"300 K": -408, "600 K": -185, "900 K": -117}, "undoped_seebeck_coefficient_by_axis_microvolt_per_K": {"a": {"300 K": -281, "600 K": -134, "900 K": -79}, "c": {"300 K": -404, "600 K": -242, "900 K": -200}}, "undoped_conductivity_over_relaxation_time_1e18_per_ohm_m_s": {"300 K": 0.0072, "600 K": 0.27, "900 K": 1.1}, "undoped_conductivity_over_relaxation_time_by_axis_1e18_per_ohm_m_s": {"a": {"300 K": 0.0081, "600 K": 0.3, "900 K": 1.2}, "c": {"300 K": 0.0053, "600 K": 0.21, "900 K": 0.87}}, "undoped_carriers_of_each_sign_per_cm3": {"300 K": 1.4e+16, "600 K": 7.1e+17, "900 K": 3.8e+18}, "fermi_level_below_the_valence_band_top_eV": {"300 K": [-0.04, 0.03, 0.11, 0.22], "600 K": [-0.18, -0.08, 0.05, 0.22], "900 K": [-0.27, -0.2, -0.03, 0.2]}, "conductivity_mass_in_electron_masses": {"300 K": [0.4, 0.48, 0.69, 0.83], "600 K": [0.7, 0.71, 0.76, 0.86], "900 K": [0.81, 0.81, 0.82, 0.9]}, "seebeck_mass_in_electron_masses": {"300 K": [0.46, 0.63, 1.7, 2.8], "600 K": [1.7, 1.7, 2.0, 2.1], "900 K": [1.9, 1.9, 1.9, 1.8]}, "highest_power_factor_over_relaxation_time_1e10_W_per_m_K2_s": {"300 K": 28, "600 K": 49, "900 K": 62}, "doping_at_that_power_factor_per_cm3": {"300 K": 6e+20, "600 K": 6e+20, "900 K": 6e+20}, "seebeck_coefficient_at_that_power_factor_microvolt_per_K": {"300 K": 118, "600 K": 160, "900 K": 175}, "gap_of_these_bands_eV": 0.23}, "ground_state": {"method": "r²SCAN+rVV10", "program": "dft", "energy_above_hull_meV_per_atom": 25, "magnetic_order": "none"}, "notes_on_the_results": {"notes": ["The undoped crystal's own electrons and holes change the coefficient by 10 μV/K or more up to 10¹⁹ per cm³ at 600 K and up to 10²⁰ at 900 K, and the second set's often at heavier doping and lower temperature too. Those values, of which some even have their sign reversed, hang on the gap, and on giving electrons and holes the same relaxation time. r²SCAN usually makes a gap too narrow. HSE06 gives these bands a gap of 0.60 eV.", "The bands have a gap of 0.23 eV, against a gap of 0.35 eV without spin–orbit coupling.", "The sums count the calculated bands' states within 1.2 eV of the band edges, with BoltzTraP2's limit on the Fermi function's argument (fd._FD_XMAX) set to 60. For the second set, our script finds the mean squared velocity at each energy in bins of 0.005 meV, on up to eight randomly shifted k-meshes.", "BoltzTraP2 interpolated the bands from 693 k-points that symmetry leaves distinct, and misses further points near the edges by about 1 meV. The crystal's lattice planes lie up to 12.6 Å apart, so each k-point near a band edge was put on a line of 16 across the zone, at right angles to those planes. As a check, the sums were repeated with lines of half as many, and with a Fourier series that is smoother from one line to the next, and on a coarser mesh of the interpolated bands, each time with other random shifts. That changes the given tables of Seebeck coefficients and conductivities by 2% or less, with a coefficient's size taken as at least 86 μV/K and at most 500.", "The values without an axis are for grains of all orientations side by side. It can conduct under 5% as well along c as it does at best, so the coefficient there is of little use, and a few carriers of the other sign can set it."]}, "run_times": {"this_property": ["r²SCAN single point, 2 runs (8 atoms): 6 s (36 k-points) and 9 s (144 k-points) on 4 vCPUs (AMD EPYC 9R45).", "r²SCAN single point with band energies, 3 runs (8 atoms, 100 k-points): from 10 s (bands at 3 k-points) to 29 s (bands at 78 k-points) on 4 vCPUs (Intel Xeon 6975P-C), summing to 51 s.", "r²SCAN+SOC single point with band energies, 6 runs (8 atoms, 100 k-points): from 20 s (bands at 26 k-points) to 76 s (bands at 216 k-points) on 16 vCPUs, summing to 4.5 min.", "BoltzTraP2, band interpolation and Boltzmann transport, 4 runs (8 atoms, 12 bands): from 23 s (415 irreducible k-points) to 32 s (693 irreducible k-points) on 4 vCPUs (AMD EPYC), summing to 1.8 min.", "Together these used 83 vCPU-minutes."]}}